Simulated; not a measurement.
{"formula": "Ni2Ir", "space_group": "P-3m1", "property": "magnetic ground state among collinear orders", "method": {"name": "r²SCAN", "program": "dft", "known_error": "On metals of V to Ni other than oxides and halides in our tests, it told rightly whether a magnet has a net moment or is an antiferromagnet in 82 of 96, made strong magnets' net moments 14% too large on average, and gave moments to 13 of 22 that have no magnetic order. Its competing phases and elements may have used any of our builds. Put on one zero, their energies agreed within 0.13 meV per atom in nine of ten, but about one magnetic run in fifty ended in another state."}, "notes": ["The moments are spins alone, and a site's is that within a sphere whose radius is about 0.4 of its atom's shortest bond.", "The values with spin–orbit coupling rest on a further run, with no atom moved and the spins started along c. All the others leave it out.", "Moments that are too large can reverse the polarisation's sign, as they do in iron.", "In our tests r²SCAN made most magnetic metals' net moments too large, a few by over half. A weak moment can be several times too large, and even a large one may not be real."], "caution": "Some of these results are doubtful; see the notes after them.", "values": {"magnetic_order": "ferromagnetic", "kind_of_order_is_decided_in_this_method": true, "net_moment_μB_per_formula_unit": 2.17, "magnetisation_T": 0.69, "site_moments_μB": {"Ni": 0.92, "Ir": 0.47}, "spin_polarisation_at_fermi_level_percent": -46, "with_spin_orbit": {"sizes_of_spin_moments_μB": {"Ni": 0.9, "Ir": 0.38}, "net_spin_moment_μB_per_formula_unit": 2.04}, "without_it_on_the_same_k_points": {"sizes_of_spin_moments_μB": {"Ni": 0.92, "Ir": 0.43}, "net_spin_moment_μB_per_formula_unit": 2.12}, "list_of_orders": [{"order": "parallel spins", "energy_meV_per_magnetic_atom": 0}, {"order": "spins opposed in none of the Ni–Ni pairs at 2.47 Å and all at 4.49 Å (no moment on Ir)", "energy_meV_per_magnetic_atom": 16.7}, {"order": "spins opposed in all of the Ni–Ni pairs at 2.47 Å and none at 4.49 Å (0.7 μB on Ni and 0.3 μB on Ir)", "energy_meV_per_magnetic_atom": 41}, {"order": "spins opposed in all of the Ni–Ni pairs at 2.47 Å and all at 4.49 Å (0.6 μB on Ni and no moment on Ir)", "energy_meV_per_magnetic_atom": 42}]}, "structure": {"cell": {"a": 2.615, "c": 6.168}, "sites": [["Ni", "2d", "1/3", "2/3", 0.342], ["Ir", "1a", 0, 0, 0]], "relaxed_in": "r²SCAN", "starting_structure": "a calculated one from the Alexandria database"}, "ground_state": {"method": "r²SCAN", "program": "dft", "energy_above_hull_meV_per_atom": 65}, "notes_on_the_results": {"notes": ["By their coarse meshes of k-points, the list's energies can be several meV off.", "The polarisation is averaged over about 0.1 eV, and is negative since it favours the minority spin.", "Another structure of this formula, one from Alexandria in space group Cmcm, lies 19 meV per atom below the crystal.", "This is the lowest state found from 12 collinear starts. The list's distances and energies, per Ni or Ir atom, are from rougher runs with fewer k-points, on the structure relaxed from parallel spins. With the two compared states relaxed and with the full k-points, the best other state lies 15.8 meV per Ni or Ir atom higher. The list leaves out further states, from +43 up."]}}